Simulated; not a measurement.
{"formula": "CsNaMgTe2", "space_group": "C2/m", "property": "Bader charges", "method": {"name": "r²SCAN+rVV10, with Bader's analysis of the density", "program": "our DFT code", "known_error": "In our tests on over 100 crystals, our DFT code's and VASP's mean charges of an element differed by 0.01 e in the median, and by about 0.3 e at most, in perchlorates, where our DFT code's match a calculation with all the electrons."}, "notes": ["A Bader charge is not an oxidation state: in a salt it's usually smaller, and in an alloy it also counts how the atoms share the space.", "Our own script averages the atoms' charges, and gives any maximum of the density on a bond between two like atoms of a non-metal or metalloid to those atoms.", "The values leave out spin–orbit coupling.", "The remaining notes are on the crystal's structure and ground state.", "The gap in r²SCAN+rVV10 is typically 20 to 30% too narrow, by our tests.", "With spin–orbit coupling a gap in r²SCAN+rVV10 is usually too narrow, so it needn't be nearer the real one than the gap without."], "values": {"mean_charges_e": {"Cs": 0.78, "Na": 0.81, "Mg": 1.6, "Te": -1.59}, "mean_basin_volumes_Å3": {"Cs": 43.6, "Na": 10.1, "Mg": 7.9, "Te": 63.2}}, "structure": {"cell": {"a": 15.895, "b": 4.766, "c": 11.834, "beta": 122.81}, "sites": [["Cs", "4i", 0.1708, 0, 0.1296], ["Na", "4i", 0.3483, 0, 0.5782], ["Mg", "4i", 0.0339, 0, 0.6761], ["Te", "4i", 0.157, 0, 0.5766], ["Te", "4i", 0.4437, 0, 0.1748]], "relaxed_in": "r²SCAN+rVV10", "starting_structure": "a calculated one from the Alexandria database"}, "ground_state": {"method": "r²SCAN+rVV10", "program": "our DFT code", "energy_above_hull_meV_per_atom": 30, "magnetic_order": "none"}, "run_times": {"this_property": ["Our DFT code, r²SCAN+rVV10 single point with Bader charges (10 atoms, 108 k-points): 12 s on 16 vCPUs (Intel Xeon)."]}}